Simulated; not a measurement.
{"formula": "TiCuGa", "space_group": "Cmcm", "property": "relaxed structure and formation energy", "method": {"name": "r²SCAN", "program": "dft", "known_error": "On alloys and other crystals with few anions or none in our tests, it missed measured formation enthalpies by 0.05 eV per atom and volumes by 1.5% on average. Its competing phases and elements may have used any of our builds. Put on one zero, their energies agreed within 0.13 meV per atom in nine of ten, but about one magnetic run in fifty ended in another state."}, "notes": ["A learned potential took the relaxation's first steps, and DFT finished it. No distortion of lower symmetry was looked for, except any that an order of spins or orbitals brings, so the crystal may be unstable against one.", "The hull is built from a list of measured and predicted phases of these elements, in the same method. Most of those were relaxed by a learned potential and then loosely by DFT, which in a few left the potential's cell as it was.", "In our tests the cohesive energies of 22 transition metals missed by 0.4 eV per atom on average, and a compound carries its elements' errors in proportion.", "The states at the Fermi level are averaged over about 0.1 eV.", "The formation energy is relative to ω-Ti (lower in r²SCAN than its usual form), fcc Cu and α-Ga."], "caution": "Some of these results are doubtful; see the notes after them.", "values": {"formation_energy_eV_per_atom": -0.335, "energy_above_hull_meV_per_atom": 45, "cohesive_energy_eV_per_atom": 4.14, "band_gap_eV": 0.0, "states_at_fermi_level_per_eV_per_atom": 0.41, "unenhanced_sommerfeld_coefficient_mJ_per_K2_per_mol_of_atoms": 0.97, "density_g_per_cm3": 7.12, "volume_Å3_per_atom": 14.08, "magnetic_order": "none", "dimensions_of_bonding": 3, "is_polar": false, "nearest_neighbours_Å": {"Cu–Ga": 2.57, "Ti–Cu": 2.62}, "neighbours": {"Ti": "4 Cu (2 at 2.62 and 2 at 2.63 Å), 6 Ga (4 at 2.78 and 2 at 2.84 Å) and 2 Ti at 2.80 Å [cuboctahedron]", "Cu": "4 Ga (2 at 2.57 and 2 at 2.59 Å), 4 Ti (2 at 2.62 and 2 at 2.63 Å) and 4 Cu at 2.78 Å [cuboctahedron]", "Ga": "4 Cu (2 at 2.57 and 2 at 2.59 Å), 6 Ti (4 at 2.78 and 2 at 2.84 Å) and 2 Ga at 2.90 Å [cuboctahedron]"}, "lowest_mixture_of_other_formulas": [{"formula": "Cu2TiGa", "space_group": "Fm-3m", "share_of_atoms": 0.667, "formation_energy_eV_per_atom": -0.265, "structure_is_from": "the Materials Project"}, {"formula": "TiGa", "space_group": "P4/mmm", "share_of_atoms": 0.333, "formation_energy_eV_per_atom": -0.527, "structure_is_from": "the Materials Project"}], "energy_above_that_mixture_meV_per_atom": 18}, "structure": {"cell": {"a": 3.923, "b": 10.912, "c": 3.945}, "sites": [["Ti", "4c", 0, 0.0908, 0.25], ["Cu", "4c", 0, 0.7511, 0.25], ["Ga", "4c", 0, 0.4027, 0.25]], "relaxed_in": "r²SCAN", "before_relaxation": {"source": "a calculated one from the Alexandria database", "space_group": "Cmcm", "cell": {"a": 3.947, "b": 11.137, "c": 3.95}, "sites": [["Ti", "4c", 0, 0.0901, 0.25], ["Cu", "4c", 0, 0.7497, 0.25], ["Ga", "4c", 0, 0.4042, 0.25]]}}, "notes_on_the_results": {"notes": ["The crystal lies 45 meV per atom above another structure of this formula, one built by analogy with a form of HfCuGa, in space group P6_3/mmc. That structure has a formation energy of −0.379 eV per atom and 14.4 Å³ per atom, and is listed with 6 atoms in its primitive cell. On its own mesh of k-points, that structure's gap is zero in r²SCAN.", "No lower state came from starting with parallel or opposed spins."]}, "run_times": {"relaxation_and_ground_state": ["The learned potential PET-MAD, first guess at the structure, which DFT may not use (6 atoms): 8 s on 4 vCPUs (AMD EPYC).", "r²SCAN single point, 10 runs: from 5 s (6 atoms, 400 k-points, light settings) to 36 s (12 atoms, 200 k-points, spin-polarised, light settings) on 4 vCPUs (Intel Xeon), summing to 2.1 min.", "r²SCAN single point, 3 runs (12 atoms, spin-polarised, light settings): from 14 s (270 k-points) to 19 s (320 k-points) on 16 vCPUs (Intel Xeon), summing to 52 s.", "r²SCAN relaxation (6 atoms, 480 k-points, 5 steps): 11 s on 4 vCPUs (Intel Xeon).", "r²SCAN single point with band energies (6 atoms, 540 k-points, bands at 375 k-points): 6 s on 16 vCPUs (Intel Xeon).", "Together these used 25 vCPU-minutes."]}}